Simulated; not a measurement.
{"formula": "GaCr(BO3)2", "space_group": "R-3", "property": "surface energy and band edges", "of": {"face": "(0 1 -1 2)", "termination": "half a plane of B2O2, with 2 O at 1.05 Å beneath it as cut"}, "method": {"name": "r²SCAN+U (U = 1 eV on Cr) on a slab, with HSE06 for the band edges that are marked so", "program": "dft", "known_error": "Magnets with a gap are untested, and on ten faces of other crystals ionisation energies were on average 0.8 eV too low in r²SCAN and 0.4 eV off in HSE06, and up to 1.7 and 1.1 too low. No slab in those tests had a U."}, "notes": ["The slab was started in the crystal's magnetic order, and no other was tried at the face.", "The band edges are the crystal's own, and leave out the face's states in the gap.", "The moments are sizes, for each element's outermost atoms, however deep those lie. Each is within a sphere whose radius is about 0.4 of its atom's shortest bond, so a change in that bond at the face changes the value by that alone.", "The cut leaves half of one plane on each side, and a face that ends in a whole plane can have very different values.", "The cut breaks 8.0 B–O (1.38 Å) and 8.0 Ga–O (1.99 Å) bonds per nm², for the two new faces together.", "With a U, the d or f electrons at a face may have several states, and no other was sought.", "The slab is bare and stoichiometric. A learned potential (PET-OMat) chose its cut and starting positions, from which r²SCAN+U relaxed it, with its middle held. A reconstruction may have been missed.", "The remaining notes are on the crystal's structure and ground state.", "In our tests on oxides, the gap in r²SCAN with a U missed measured ones by 0.5 eV on average, and was about as often too wide as too narrow.", "r²SCAN+U can choose the wrong magnetic order, or give one to a crystal that really has none."], "structure": {"cell": {"a": 4.579, "c": 14.253}, "sites": [["Ga", "3a", 0, 0, 0], ["Cr", "3b", 0, 0, 0.5], ["B", "6c", 0, 0, 0.2505], ["O", "18f", 0.0011, 0.3011, 0.7495]], "relaxed_in": "r²SCAN+U (U = 1 eV on Cr)", "starting_structure": "a calculated one from the Alexandria database", "slab": {"atoms": 50, "thickness_A": 17.3, "surface_cell": {"a": 4.58, "b": 5.44, "gamma": 90.0}}}, "values": {"surface_energy_J_per_m2": 1.35, "ionisation_energy_eV": 8.15, "electron_affinity_eV": 4.62, "ionisation_energy_hse06_eV": 9.17, "electron_affinity_hse06_eV": 4.11, "gap_at_face_eV": 2.61, "filled_surface_states_above_valence_top_eV": 0.82, "empty_surface_states_below_conduction_bottom_eV": 0.1, "tensile_surface_stress_averaged_over_directions_N_per_m": 2.0, "outer_atoms_move_out_from_slab_middle_A": {"B": -0.56, "O": -0.17}, "moment_within_spheres_of_topmost_atoms_μB": {"Cr": 2.38}, "their_moment_within_spheres_in_the_crystal_μB": {"Cr": 2.48}}, "ground_state": {"method": "r²SCAN+U", "program": "dft", "energy_above_hull_meV_per_atom": 0, "magnetic_order": "ferromagnetic"}, "notes_on_the_results": {"notes": ["Relaxing forms new B–O bonds of 1.44 Å in place of severed ones.", "Another cut of this face gives 1.35 J/m²."]}, "run_times": {"this_property": ["The learned potential PET-OMat, first guess at the structure, which DFT may not use (10 atoms): 9 s on 4 vCPUs (AMD EPYC).", "The learned potential PET-OMat, screening and relaxations of candidate slabs, 3 runs (at most 96 atoms): from 64 s (1 face) to 5.1 min (13 faces) on 16 vCPUs, summing to 7.5 min.", "r²SCAN+U relaxation in a fixed cell, 8 runs (spin-polarised, cell with vacuum): from 19 s (30 atoms, 12 k-points, 6 steps) to 55 s (80 atoms, 9 k-points, 6 steps) on 16 vCPUs (AMD EPYC), summing to 4.2 min.", "r²SCAN+U single point, 12 runs (spin-polarised, cell with vacuum): from 11 s (30 atoms, 9 k-points) to 67 s (80 atoms, 12 k-points) on 16 vCPUs, summing to 5.3 min.", "r²SCAN+U single point, 3 runs (10 atoms, spin-polarised): from 12 s (140 k-points) to 19 s (132 k-points) on 4 vCPUs (AMD EPYC), summing to 46 s.", "r²SCAN+U single point with band energies, 4 runs (spin-polarised, cell with vacuum): from 70 s to 1.7 min (both of those: 50 atoms, 20 k-points, bands at 38 k-points) on 16 vCPUs, summing to 5.6 min.", "r²SCAN+U single point with band energies, 2 runs (10 atoms, bands at 1 k-point, spin-polarised): 6 s (4×4×4 k-mesh) and 9 s (98 k-points) on 4 vCPUs (AMD EPYC).", "HSE06 single point with band energies (10 atoms, 4×4×4 k-mesh, bands at 3 k-points, spin-polarised): 17 s on 16 vCPUs (AMD EPYC).", "HSE06 single point, 4 runs (spin-polarised, cell with vacuum): from 75 s (30 atoms, 9 k-points) to 2.2 min (50 atoms, 6 k-points) on 16 vCPUs, summing to 6.5 min.", "Together these used 7.9 vCPU-hours.", "These runs were for 4 cuts of its faces together."]}}